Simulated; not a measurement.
{"formula": "SrCaSe2", "space_group": "P4/mmm", "property": "electric field gradients and quadrupole couplings", "method": {"name": "r²SCAN+rVV10", "program": "dft", "known_error": "In our tests on 74 crystals, 83 quadrupole couplings of various elements lay typically 10% from the measured ones, and within 25% four times in five, though small ones can be far off."}, "notes": ["The gradients are for atoms at rest. Vzz is the tensor's principal value of largest size. A coupling is the size of eQVzz/h, for the isotope's tabulated quadrupole moment Q (Stone, IAEA, INDC(NDS)-0833, 2021). A site's number counts its element's sites in the structure's order.", "The remaining notes are on the crystal's structure and ground state.", "The gap in r²SCAN+rVV10 is typically 20 to 30% too narrow, by our tests."], "caution": "The crystal's structure or ground state is in some doubt; see the notes after the results.", "structure": {"cell": {"a": 4.307, "c": 6.087}, "sites": [["Sr", "1a", 0, 0, 0], ["Ca", "1d", 0.5, 0.5, 0.5], ["Se", "1b", 0, 0, 0.5], ["Se", "1c", 0.5, 0.5, 0]], "relaxed_in": "r²SCAN+rVV10", "starting_structure": "a calculated one from the Alexandria database"}, "values": {"sites": {"Sr": {"Vzz_1e21_V_per_m2": 0.039, "asymmetry": 0.0, "isotope": "87Sr", "quadrupole_coupling_size_MHz": 0.287, "highest_NQR_line_MHz": 0.048}, "Ca": {"Vzz_1e21_V_per_m2": -0.059, "asymmetry": 0.0, "Vzz_axis": "along c (towards a neighbouring Se)", "isotope": "43Ca", "quadrupole_coupling_size_MHz": 0.058, "highest_NQR_line_MHz": 0.012}, "Se1": {"Vzz_1e21_V_per_m2": -5.52, "asymmetry": 0.0}, "Se2": {"Vzz_1e21_V_per_m2": 5.44, "asymmetry": 0.0}}}, "ground_state": {"method": "r²SCAN+rVV10", "program": "dft", "energy_above_hull_meV_per_atom": 28, "magnetic_order": "none"}, "notes_on_the_results": {"notes": ["The remaining notes are on the crystal's structure and ground state.", "Another structure of this formula, one from Alexandria in space group R-3m, lies 18 meV per atom below the crystal."]}, "run_times": {"this_property": ["r²SCAN+rVV10 single point with electric field gradients (4 atoms, 360 k-points): 4 s on 4 vCPUs (AMD EPYC)."]}}